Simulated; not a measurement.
{"material": "amorphous TeO₂", "defect": "Sr in place of Te", "method": "These results are calculated by density functional theory, in the hybrid HSE06 unless a key names another functional. The film is modelled by 6 periodic cells, with no surface, which were chosen from 8 for a low energy and a wide gap. First the learned potential PET-MAD-S 1.6 quenched them from the melt at about 50 K/ps, with springs to keep hot anions from pairing. r²SCAN then aged each by keeping whichever of over 100 local disturbances lowered it, and r²SCAN+rVV10 relaxed it to zero stress. Plain r²SCAN then relaxed its atoms once more. Each site is a random Te atom of a cell. The film only relaxes about the defect, and isn't melted or annealed with it, so an impurity that was there during growth may be bonded otherwise. Our plane-wave PAW DFT code relaxed each charge at fixed volume and spin, first in r²SCAN (500 eV) from distorted starts and from the neighbouring charges' structures, and then in HSE06 (450 eV) from the best of those, at Γ. Spin–orbit coupling and zero-point motion are left out. Charged cells have Kumagai and Oba's correction, and vertical levels that of Gake et al., both in our own code, with the film's dielectric constants from perturbation theory in r²SCAN, at Γ in one to three of its cells.", "known_error": "In our tests, mostly on vacancies, H and main-group guests in oxides and nitrides, a site's thermodynamic level in HSE06 moved by 0.05 eV in VASP at the same structures (root mean square), by 0.2 in a cell four times as large, and by 0.2 with 60% more starts, which moved a mean of six sites by 0.1. Most hardly moved, and a few by 1 eV or more. Those starts moved HSE06's vertical levels by 0.4 eV, and formation energies in both HSE06 and r²SCAN by 0.2, apart from two sites in Si₃N₄. Where we compared them, HSE06's gaps of such cells lay from about 1.5 eV under measured ones (SiO₂ and AlN) to about 1 over (Nb₂O₅), so whether a level near an edge is in a real film's gap isn't settled.", "check_against_measurements": "In HSE06, eleven vertical levels in amorphous oxides were 0.9 eV from measured absorption, photoemission and detrapping energies (root mean square), which misses our bar of 0.6, though an absorption also has the attraction that these leave out. The error in a change was 1.2 eV, against 2.1 for predicting none. HSE06's thermodynamic levels in two silicate glasses failed against redox potentials in melts: under 80% of pairs were in order, and changes were worse than predicting none. A melt compensates each charge and these cells don't, and the errors follow the defect's charge, by about 1 eV for each unit.", "definitions": "A level is the Fermi level at which two relaxed charges are equal in energy, whatever barrier lies between them. A vertical level keeps the atoms of its first charge, and has no attraction between electron and hole. Each method's edges are its own highest filled and lowest empty levels of the same cell with nothing added. They can be tail states, and they and the film's own traps can lie on the miscoordinated atoms that a fast quench leaves. U is the level at which a charge gains an electron less that at which it loses one. It is given only at sites where every carrier is on or beside the defect, and the spin on the Sr changes in both steps with no bond between anions made or broken, so its mean needn't be the difference of the mean levels. A carrier counts as spread if under about half of it lies in a sphere of 15 atoms' volume. So small a cell can't hold a shallow, hydrogen-like state. A state with no unpaired electron is spin-restricted. Each method has its own state of each charge, which is the lowest that it found, except that one with a spread carrier has to be 0.7 eV lower to count, and one with a carrier trapped elsewhere 0.5 eV. Charges that weren't tried can be lower, as the film itself can trap further carriers. A bond is any contact within 0.45 Å of the covalent radii's sum that no third atom bridges at over 80°. Formation energies have the Fermi level at the method's own valence edge, and exchange atoms with fcc Sr and trigonal Te. They leave out what the glass itself gained, where undoing the defect shows a gain. If the Sr held all the change, its formal valence would be the charge plus 4. An atom's spin or share is that in its Voronoi cell.", "charges_tried": ["0", "−1", "−2"], "site": "5 of 6", "place_angstrom": [2.0, 1.42, 6.29], "bonds_of_the_Te_that_was_there_in_r2scan": "O at 1.85, O at 1.96, O at 2.02, O at 2.26 Å", "the_host_cells_atoms_by_number_of_bonds_in_r2scan": {"O": {"1": 1, "2": 65, "3": 2}, "Te": {"3": 4, "4": 25, "5": 5}}, "structure_before_relaxing_made_from_the_r2scan_host": {"lattice_angstrom": [[12.574, 0.032, -0.291], [0.032, 11.665, -0.038], [-0.258, -0.028, 11.181]], "positions_angstrom": {"O1": [0.52, 10.68, 10.92], "O2": [9.91, 9.44, 11.04], "O3": [12.0, 6.35, 7.0], "O4": [8.89, 9.52, 8.34], "O5": [4.93, 3.18, 3.25], "O6": [6.46, -0.12, 7.55], "O7": [4.6, 9.56, 8.52], "O8": [0.68, 1.21, 1.85], "O9": [9.01, 0.64, 2.84], "O10": [11.09, 11.69, 1.12], "O11": [9.61, 11.72, 9.86], "O12": [6.36, 7.55, 6.19], "O13": [-0.22, 10.76, 5.29], "O14": [4.66, 12.08, 9.46], "O15": [1.42, 6.63, 9.07], "O16": [10.98, 7.54, 3.97], "O17": [11.36, 1.47, 5.53], "O18": [5.61, 6.87, 1.09], "O19": [7.03, 4.69, 2.58], "O20": [1.68, 0.6, 4.21], "O21": [7.21, 0.38, 4.92], "O22": [8.12, 9.42, 5.86], "O23": [4.59, 0.65, 3.87], "O24": [3.28, 0.11, 6.55], "O25": [2.53, 8.53, 4.22], "O26": [6.28, 4.88, 5.24], "O27": [0.02, 3.37, 7.54], "O28": [4.79, 9.3, 2.68], "O29": [5.61, 9.98, 0.07], "O30": [5.69, 5.47, 7.79], "O31": [7.09, 2.93, 7.93], "O32": [1.32, 0.84, 9.11], "O33": [3.72, 7.37, 7.41], "O34": [8.34, 7.42, 3.87], "O35": [7.58, 5.13, 9.59], "O36": [7.89, 8.66, 1.48], "O37": [6.65, 11.11, 2.4], "O38": [5.49, 1.29, 0.87], "O39": [0.52, 7.61, 2.52], "O40": [2.51, 8.98, 1.06], "O41": [3.1, 2.18, 10.62], "O42": [5.11, 4.01, 11.7], "O43": [0.84, 6.34, 4.96], "O44": [9.68, 4.63, 2.77], "O45": [0.65, 10.22, 2.67], "O46": [10.0, 9.7, 2.61], "O47": [5.34, 10.16, 5.55], "O48": [10.81, 9.16, 6.41], "O49": [1.93, 9.74, 8.71], "O50": [10.05, 4.81, 7.82], "O51": [2.04, 5.76, 11.63], "O52": [7.14, 1.06, 10.08], "O53": [2.51, 4.11, 2.59], "O54": [10.71, 2.78, 1.19], "O55": [10.77, 4.08, 5.16], "O56": [1.33, 8.16, 6.81], "O57": [4.98, 7.26, 4.18], "O58": [8.3, 6.22, 0.66], "O59": [10.3, 7.45, 8.75], "O60": [10.53, 5.27, -0.52], "O61": [3.19, 4.52, 9.29], "O62": [9.31, 2.81, 9.74], "O63": [8.18, 2.91, 4.42], "O64": [10.93, 11.56, 7.61], "O65": [2.87, 2.57, 7.71], "O66": [3.0, 2.61, 5.1], "O67": [12.52, 3.76, 3.04], "O68": [0.62, 3.38, 0.46], "Te69": [6.67, 8.85, 4.73], "Te70": [9.38, 10.82, 1.13], "Te71": [9.65, 7.74, 2.56], "Te72": [0.66, 9.06, 1.11], "Te73": [5.09, 2.16, 10.44], "Te74": [8.06, 4.77, 4.2], "Te75": [10.74, 3.15, 3.32], "Te76": [3.09, 9.16, 7.18], "Te77": [2.12, -0.57, 10.08], "Te78": [0.92, 4.69, 1.84], "Te79": [2.96, 6.22, 10.08], "Te80": [5.95, 10.69, 9.18], "Te81": [5.45, 0.39, 5.89], "Te82": [9.3, 8.22, 6.93], "Te83": [7.28, 1.23, 3.2], "Te84": [7.06, 7.59, 0.18], "Te85": [10.67, 11.23, 5.78], "Te86": [1.27, 6.26, 6.94], "Te87": [11.96, 1.75, 0.25], "Te88": [10.88, 2.98, 6.72], "Te89": [5.0, 6.13, 6.02], "Te90": [8.67, 4.44, 11.09], "Te91": [3.6, 7.85, 2.86], "Te92": [8.45, 1.45, 8.8], "Te93": [0.02, 11.86, 3.44], "Te94": [11.26, 5.83, 8.82], "Te95": [3.37, 2.03, 3.28], "Te96": [0.31, 8.09, 4.4], "Te97": [7.46, 4.74, 7.73], "Te98": [5.14, 4.82, 2.17], "Te99": [10.5, 10.14, 9.27], "Te100": [1.91, 2.93, 9.31], "Te101": [4.96, 10.93, 1.55], "Sr102": [2.0, 1.42, 6.29]}}, "gap_in_hse06_ev": 3.88, "gap_in_r2scan_ev": 3.06, "levels": [{"charges": "0/−1", "above_valence_edge_in_hse06_ev": 2.04, "below_conduction_edge_in_hse06_ev": 1.84, "above_valence_edge_in_r2scan_ev": 1.45, "notes_on_hse06": ["Here a carrier lies mainly on the film's atoms beyond the defect's first neighbours at charge 0 and −1, in a trap that the film has anyway or that the defect made."]}, {"charges": "−1/−2", "above_valence_edge_in_hse06_ev": 1.13, "below_conduction_edge_in_hse06_ev": 2.75, "above_valence_edge_in_r2scan_ev": 0.76, "notes_on_hse06": ["Here a carrier lies mainly on the film's atoms beyond the defect's first neighbours at charge −1, in a trap that the film has anyway or that the defect made."]}, {"charges": "0/−2", "above_valence_edge_in_hse06_ev": 1.59, "below_conduction_edge_in_hse06_ev": 2.29, "above_valence_edge_in_r2scan_ev": 1.1, "notes_on_hse06": ["Here a carrier lies mainly on the film's atoms beyond the defect's first neighbours at charge 0, in a trap that the film has anyway or that the defect made."]}], "states_in_hse06": [{"charge": "0", "unpaired_electrons": 0, "carriers": "some trapped elsewhere in the film", "lowest_of_the_charges_tried_at_fermi_levels": "below 1.59 eV", "formation_energy_in_r2scan_ev": -4.61, "bonds_of_the_added_Sr": "O at 2.39, O at 2.54, O at 2.54, O at 2.55, O at 2.56, O at 2.67, O at 2.69 Å", "trapped_pairs": [{"what": "two holes, on a Te that five or six short bonds show to be hexavalent", "mainly_on": [{"atom": "Te96", "from_the_added_atom_angstrom": 6.1, "bonds": "O at 1.86, O at 1.90, O at 1.91, O at 1.95, O at 1.96, O at 1.99 Å"}]}], "unpaired_electrons_tried_in_either_method": [0, 2], "starts": {"HSE06": 2, "r²SCAN": 24}, "largest_force_ev_per_angstrom": 0.033, "relaxed_positions_of_atoms_that_moved_over_0.15_angstrom": {"O1": [0.56, 10.54, 10.43], "O2": [9.67, 9.37, 11.08], "O3": [11.76, 6.2, 6.58], "O4": [8.78, 9.41, 8.41], "O6": [6.49, 0.04, 7.53], "O7": [4.69, 9.69, 8.32], "O8": [0.77, 0.67, 1.88], "O9": [8.9, 0.76, 2.64], "O13": [-0.11, 10.63, 5.53], "O14": [4.61, 12.24, 9.39], "O15": [1.17, 6.96, 8.28], "O16": [11.29, 8.13, 3.83], "O17": [11.64, 1.36, 5.75], "O18": [5.73, 6.79, 0.9], "O19": [6.99, 5.09, 2.86], "O20": [1.76, 0.53, 4.39], "O22": [7.95, 9.53, 6.01], "O23": [4.62, 0.78, 3.98], "O24": [3.62, 0.1, 6.7], "O25": [2.51, 8.3, 3.97], "O26": [6.81, 4.68, 5.68], "O29": [5.47, 10.14, -0.02], "O31": [7.31, 3.03, 7.84], "O32": [1.43, 1.22, 9.23], "O33": [3.63, 7.18, 7.12], "O34": [8.58, 7.73, 4.16], "O35": [7.55, 5.0, 9.71], "O36": [7.82, 8.54, 1.65], "O39": [0.7, 7.49, 2.14], "O40": [2.57, 9.31, 1.09], "O41": [3.22, 2.69, 10.86], "O42": [5.73, 3.87, 11.79], "O43": [0.64, 6.17, 4.34], "O44": [9.88, 4.46, 2.76], "O45": [0.59, 9.84, 3.13], "O46": [9.76, 9.88, 2.64], "O49": [2.07, 10.3, 8.22], "O50": [10.04, 4.63, 7.73], "O51": [0.96, 7.5, 10.73], "O53": [2.46, 4.36, 2.6], "O54": [10.89, 2.59, 1.29], "O55": [10.68, 3.85, 5.19], "O56": [0.88, 8.11, 5.87], "O57": [4.9, 7.21, 3.99], "O58": [8.54, 6.25, 0.66], "O59": [10.26, 7.34, 8.56], "O60": [10.64, 5.25, -0.77], "O61": [2.63, 5.35, 10.13], "O63": [8.27, 2.88, 4.21], "O64": [10.91, 11.44, 7.72], "O65": [2.94, 3.34, 8.11], "O66": [3.12, 2.89, 5.13], "O67": [12.58, 3.4, 3.25], "O68": [0.76, 3.11, 0.8], "Te70": [9.27, 10.92, 1.08], "Te71": [9.61, 7.97, 2.63], "Te72": [0.8, 8.98, 0.77], "Te73": [5.12, 2.34, 10.46], "Te74": [8.19, 4.74, 4.31], "Te75": [10.67, 2.89, 3.34], "Te76": [3.48, 9.9, 6.88], "Te77": [2.13, -0.37, 9.9], "Te78": [0.71, 4.48, 2.14], "Te79": [2.47, 7.11, 9.59], "Te80": [5.98, 10.94, 9.18], "Te81": [5.48, 0.64, 5.87], "Te83": [7.16, 1.26, 3.11], "Te84": [7.25, 7.53, 0.17], "Te85": [10.77, 11.14, 5.9], "Te86": [0.97, 6.23, 6.36], "Te87": [12.11, 1.49, 0.39], "Te89": [4.86, 6.17, 6.19], "Te90": [8.81, 4.45, 11.03], "Te91": [3.76, 7.82, 2.62], "Te93": [0.18, 11.65, 3.71], "Te94": [11.27, 5.77, 8.57], "Te95": [3.37, 2.22, 3.48], "Te96": [0.57, 8.04, 3.95], "Te97": [7.47, 4.89, 7.72], "Te98": [5.28, 4.81, 2.06], "Te99": [10.35, 10.04, 9.35], "Te100": [1.94, 3.39, 9.61], "Sr102": [1.66, 1.73, 6.62]}}, {"charge": "−1", "unpaired_electrons": 1, "carriers": "some trapped elsewhere in the film", "formation_energy_in_r2scan_ev": -3.16, "correction_included_in_hse06_ev": 0.08, "bonds_of_the_added_Sr": "O at 2.37, O at 2.52, O at 2.54, O at 2.59, O at 2.61, O at 2.65, O at 2.66 Å", "atoms_with_most_spin": [{"atom": "Te96", "spin": 0.28, "from_the_added_atom_angstrom": 5.7, "bonds": "O at 1.91, O at 1.95, O at 2.00, O at 2.06, O at 2.07, O at 2.48 Å"}, {"atom": "O16", "spin": 0.16, "from_the_added_atom_angstrom": 6.7, "bonds": "Te at 1.95, Te at 1.98 Å"}, {"atom": "O56", "spin": 0.15, "from_the_added_atom_angstrom": 5.3, "bonds": "Te at 1.90, Te at 2.06 Å"}, {"atom": "O25", "spin": 0.11, "from_the_added_atom_angstrom": 5.4, "bonds": "Te at 1.89, Te at 2.07 Å"}], "other_minima": [{"uncorrected_energy_over_this_in_hse06_ev": 0.3, "unpaired_electrons": 1}], "unpaired_electrons_tried_in_either_method": [1], "starts": {"HSE06": 4, "r²SCAN": 15}, "largest_force_ev_per_angstrom": 0.017, "relaxed_positions_of_atoms_that_moved_over_0.15_angstrom": {"O1": [0.38, 10.75, 10.57], "O3": [11.92, 6.13, 6.75], "O8": [0.71, 1.03, 1.77], "O9": [8.91, 0.67, 2.71], "O13": [-0.11, 10.56, 5.33], "O15": [1.33, 6.72, 8.62], "O16": [11.16, 7.89, 3.94], "O17": [11.66, 1.34, 5.65], "O19": [6.95, 5.06, 2.91], "O22": [7.98, 9.48, 6.02], "O24": [3.52, -0.02, 6.77], "O26": [6.78, 4.55, 5.69], "O31": [7.26, 2.95, 7.89], "O32": [1.4, 1.22, 9.18], "O33": [3.67, 7.17, 7.08], "O34": [8.5, 7.67, 4.09], "O35": [7.49, 4.97, 9.7], "O39": [0.71, 7.55, 2.42], "O40": [2.59, 9.27, 1.12], "O41": [3.2, 2.46, 10.85], "O42": [5.61, 3.89, 11.8], "O43": [0.82, 6.3, 4.6], "O44": [9.84, 4.57, 2.79], "O45": [0.51, 10.05, 2.71], "O46": [9.9, 9.83, 2.62], "O49": [1.98, 10.19, 8.39], "O50": [10.1, 4.57, 7.75], "O51": [1.22, 7.08, 11.19], "O53": [2.44, 4.39, 2.44], "O55": [10.75, 3.87, 5.18], "O56": [1.03, 8.08, 6.31], "O59": [10.32, 7.3, 8.58], "O60": [10.54, 5.25, -0.71], "O61": [2.95, 5.09, 10.26], "O63": [8.34, 2.88, 4.2], "O64": [11.03, 11.43, 7.63], "O65": [3.03, 3.22, 8.09], "O66": [3.06, 2.83, 5.08], "O67": [12.55, 3.54, 3.13], "O68": [0.59, 3.34, 0.6], "Te71": [9.65, 7.91, 2.65], "Te72": [0.8, 8.84, 1.0], "Te74": [8.16, 4.73, 4.35], "Te75": [10.67, 3.0, 3.31], "Te76": [3.35, 9.79, 7.03], "Te77": [1.99, -0.35, 10.0], "Te78": [0.69, 4.62, 2.02], "Te79": [2.61, 6.88, 9.95], "Te80": [5.98, 10.86, 9.21], "Te85": [10.83, 11.12, 5.81], "Te86": [1.17, 6.21, 6.6], "Te89": [4.88, 6.14, 6.16], "Te93": [0.16, 11.77, 3.42], "Te94": [11.29, 5.71, 8.64], "Te95": [3.34, 2.11, 3.44], "Te96": [0.52, 8.16, 4.31], "Te100": [2.01, 3.32, 9.58], "Sr102": [1.65, 1.65, 6.57]}}, {"charge": "−2", "unpaired_electrons": 0, "lowest_of_the_charges_tried_at_fermi_levels": "above 1.59 eV", "formation_energy_in_r2scan_ev": -2.41, "correction_included_in_hse06_ev": 0.26, "bonds_of_the_added_Sr": "O at 2.40, O at 2.46, O at 2.54, O at 2.62, O at 2.62, O at 2.65, O at 2.66 Å", "other_minima": [{"uncorrected_energy_over_this_in_hse06_ev": 0.06, "unpaired_electrons": 0}], "unpaired_electrons_tried_in_either_method": [0], "starts": {"HSE06": 3, "r²SCAN": 9}, "largest_force_ev_per_angstrom": 0.02, "relaxed_positions_of_atoms_that_moved_over_0.15_angstrom": {"O1": [0.3, 10.89, 10.58], "O3": [11.99, 6.13, 6.82], "O7": [4.62, 9.68, 8.4], "O9": [8.88, 0.58, 2.8], "O12": [6.44, 7.33, 6.1], "O13": [0.0, 10.76, 5.46], "O15": [1.43, 6.53, 8.67], "O16": [10.83, 7.67, 4.06], "O17": [11.58, 1.46, 5.67], "O19": [6.94, 5.02, 2.88], "O23": [4.52, 0.76, 4.0], "O24": [3.41, 0.15, 6.88], "O26": [6.71, 4.43, 5.66], "O27": [-0.08, 3.35, 7.67], "O29": [5.49, 10.07, 0.04], "O32": [1.39, 1.32, 9.2], "O33": [3.73, 7.21, 7.0], "O34": [8.15, 7.56, 3.87], "O35": [7.47, 5.01, 9.65], "O40": [2.61, 9.2, 1.12], "O41": [3.21, 2.47, 10.87], "O42": [5.65, 3.87, 11.8], "O43": [0.76, 6.3, 4.65], "O47": [5.09, 10.33, 5.73], "O49": [1.97, 10.27, 8.45], "O51": [1.15, 7.07, 11.21], "O53": [2.36, 4.46, 2.42], "O56": [1.15, 8.02, 6.41], "O59": [10.45, 7.37, 8.63], "O60": [10.5, 5.3, -0.68], "O61": [3.01, 5.1, 10.42], "O63": [8.35, 2.87, 4.21], "O65": [2.99, 3.32, 8.12], "O66": [3.01, 2.93, 5.08], "O67": [12.49, 3.61, 3.14], "O68": [0.46, 3.42, 0.6], "Te69": [6.77, 8.67, 4.74], "Te72": [0.79, 8.87, 1.07], "Te74": [8.11, 4.71, 4.36], "Te75": [10.62, 3.04, 3.35], "Te76": [3.38, 9.93, 6.98], "Te77": [1.94, -0.28, 10.01], "Te78": [0.61, 4.7, 2.03], "Te79": [2.61, 6.87, 10.05], "Te80": [5.97, 10.86, 9.21], "Te81": [5.34, 0.57, 5.95], "Te85": [10.89, 11.21, 5.84], "Te86": [1.24, 6.17, 6.63], "Te89": [4.87, 6.1, 6.11], "Te93": [0.16, 11.82, 3.41], "Te94": [11.35, 5.72, 8.68], "Te95": [3.28, 2.17, 3.46], "Te96": [0.53, 8.18, 4.43], "Te100": [2.01, 3.37, 9.64], "Sr102": [1.57, 1.75, 6.59]}}]}